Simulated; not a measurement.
{"formula": "PbAsF5", "space_group": "P1", "property": "relaxed structure and formation energy", "method": {"name": "r²SCAN", "program": "dft", "known_error": "On oxides and halides in our tests, it missed measured formation enthalpies by 0.07 eV per atom and volumes by 1% on average. Its competing phases and elements may have used any of our builds. Put on one zero, their energies agreed within 0.13 meV per atom in nine of ten, but about one magnetic run in fifty ended in another state."}, "notes": ["A learned potential took the relaxation's first steps, and DFT finished it. No distortion of lower symmetry was looked for, except any that an order of spins or orbitals brings, so the crystal may be unstable against one.", "The values with spin–orbit coupling rest on a further run, with no atom moved. All the others leave it out. In our tests on four compounds of Pb, formation energies lay 0.12 eV per atom below measured enthalpies on average without the coupling, and 0.03 below with it.", "The hull is built from a list of measured and predicted phases of these elements, in the same method. Most of those were relaxed by a learned potential and then loosely by DFT, which in a few left the potential's cell as it was.", "Without spin–orbit coupling, which lowers free atoms of Tl, Pb, Bi and Po, the cohesive energy is too high.", "A label such as F1 counts that element's sites, in the structure's order.", "The formation energy is relative to fcc Pb, black As (not its usual form) and F₂ molecules.", "Our list of phases has no other structure of this formula, so none was compared.", "Without spin–orbit coupling, the gap in r²SCAN of a halide of Tl or Pb is typically about 10% too narrow.", "With spin–orbit coupling a gap in r²SCAN is usually too narrow, so it needn't be nearer the real one than the gap without."], "structure": {"cell": {"a": 3.997, "b": 4.444, "c": 6.823, "alpha": 96.01, "beta": 99.66, "gamma": 116.56}, "sites": [["Pb", "1a", 0, 0, 0], ["As", "1a", 0.6991, 0.2413, 0.5152], ["F", "1a", 0.2148, 0.9564, 0.3934], ["F", "1a", 0.3049, 0.6024, 0.9893], ["F", "1a", 0.5214, 0.1412, 0.7635], ["F", "1a", 0.6111, 0.5949, 0.5507], ["F", "1a", 0.7227, 0.2899, 0.234]], "relaxed_in": "r²SCAN", "before_relaxation": {"source": "a calculated one from the Alexandria database", "space_group": "P1", "cell": {"a": 4.033, "b": 4.5, "c": 7.07, "alpha": 95.59, "beta": 99.4, "gamma": 115.97}, "sites": [["Pb", "1a", 0, 0, 0], ["As", "1a", 0.6982, 0.2225, 0.5045], ["F", "1a", 0.2109, 0.9464, 0.3866], ["F", "1a", 0.3149, 0.5968, 0.9831], ["F", "1a", 0.5413, 0.1254, 0.7504], ["F", "1a", 0.6107, 0.5804, 0.5402], ["F", "1a", 0.7263, 0.2697, 0.2237]]}}, "values": {"formation_energy_eV_per_atom": -2.351, "energy_above_hull_meV_per_atom": 43, "cohesive_energy_eV_per_atom": 3.79, "band_gap_eV": 4.73, "gap_is_direct": false, "least_direct_gap_eV": 4.97, "density_g_per_cm3": 5.99, "volume_Å3_per_atom": 14.95, "magnetic_order": "none", "formation_energy_with_spin_orbit_eV_per_atom": -2.294, "band_gap_with_spin_orbit_eV": 4.37, "least_direct_gap_with_spin_orbit_eV": 4.6, "dimensions_of_bonding": 3, "is_polar": true, "nearest_neighbours_Å": {"As–F": 1.76, "Pb–F": 2.41}, "neighbours": {"Pb": "8 F at 2.41 to 2.74 Å [1 more F at 3.13 Å]", "As": "4 F (2 at 1.76, 1 at 1.96 and 1 at 1.97 Å)", "F1": "1 As at 1.76 Å and 1 Pb at 2.73 Å (As–F–Pb 115°)", "F2": "3 Pb (1 at 2.41, 1 at 2.52 and 1 at 2.56 Å)", "F3 and F5": "1 As at 1.96 to 1.97 Å and 2 Pb at 2.62 to 2.74 Å", "F4": "1 As at 1.76 Å"}, "shortest_distances_of_other_pairs_Å": {"Pb–Pb": 4.0}, "lowest_mixture_of_other_formulas": [{"formula": "AsF3", "space_group": "Pna2_1", "share_of_atoms": 0.571, "formation_energy_eV_per_atom": -2.271, "structure_is_from": "the Materials Project"}, {"formula": "PbF2", "space_group": "Fm-3m", "share_of_atoms": 0.429, "formation_energy_eV_per_atom": -2.557, "structure_is_from": "the Materials Project"}], "energy_above_that_mixture_meV_per_atom": 43}, "notes_on_the_results": {"notes": ["Through its 8 F, Pb shares faces with 2 Pb, an edge with 1 As, and corners with 4 Pb and 3 As. Through its 4 F, As shares an edge with 1 Pb, and corners with 3 Pb.", "No moments survive from a start with parallel spins.", "The band gap is indirect, from a point near k = (−0.63, 0.29, 0.12) to the zone-boundary point k = (0, 0.5, −0.5). The least direct gap lies at a point near k = (0, −0.51, 0.38). Here k is in the reciprocal axes of the conventional cell."]}, "run_times": {"relaxation_and_ground_state": ["The learned potential PET-MAD, first guess at the structure, which DFT may not use (7 atoms): 15 s on 4 vCPUs (AMD EPYC).", "r²SCAN single point, 2 runs (7 atoms): 6 s (75 k-points) and 17 s (90 k-points, spin-polarised) on 4 vCPUs (Intel Xeon).", "r²SCAN relaxation (7 atoms, 90 k-points, 11 steps): 24 s on 4 vCPUs (Intel Xeon).", "r²SCAN relaxation (7 atoms, 432 k-points, 2 steps): 15 s on 16 vCPUs (Intel Xeon).", "r²SCAN single point with band energies (7 atoms, 90 k-points, bands at 321 k-points): 16 s on 16 vCPUs (Intel Xeon).", "r²SCAN single point with band energies, 2 runs (7 atoms, 90 k-points): 10 s (bands at 45 k-points) and 14 s (bands at 53 k-points) on 4 vCPUs (Intel Xeon).", "r²SCAN+SOC single point with band energies, 2 runs (7 atoms, 75 k-points): 12 s (bands at 15 k-points) and 14 s (with a search for the band edges over many further k-points) on 16 vCPUs (Intel Xeon).", "Together these used 21 vCPU-minutes."]}}